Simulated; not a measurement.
{"formula": "Ga2TeSe4", "space_group": "I4/m", "property": "point defect", "of": {"defect": "Br on Se's site"}, "method": {"name": "DD-RSH-CAM supercell at one k-point, with the atoms held where r²SCAN+rVV10 left them after a search in PBEsol, and corrected for its size", "program": "VASP 6.6.1, with our DFT code for the band gap and the permittivities, and pydefect 0.10.1 for the correction", "known_error": "Seventeen donors' levels were 0.19 eV from measured ones on average, but the six deeper than 0.1 eV were 0.4 off and the worst 1.7."}, "notes": ["Charges from +1 to −1 were calculated, in a supercell of 56 atoms whose images lie 12.4 Å apart. There, at one mean-value k-point, away from Γ, VASP relaxed eleven defect structures with PBEsol, and then, with r²SCAN+rVV10, the best at each charge that the defect held. A relaxation stops, often at its first step in the second functional, once it is predicted to gain under 4 meV more in the first or 8 meV in the second, and that gain is counted. One that runs out of steps may have up to 50 meV left. The size correction (after Kumagai and Oba) uses a static permittivity of 10 to 23 by axis.", "VASP then ran DD-RSH-CAM on four of the defect's structures and on the perfect cell, with the atoms held. Those are the states that were stable in r²SCAN or might become so, and the hybrid hasn't tested any other charge. The valence-band top is the perfect cell's highest level, moved by r²SCAN's step from its k-point to the true top, and the gap of 2.3 eV is DD-RSH-CAM's by our DFT code. These values leave out spin–orbit coupling, which hardly changes the ground state's gap. DD-RSH-CAM's share of exact exchange falls from 100% at short range to 11% at long range, which is the inverse of the crystal's electronic permittivity, and is half way between at 0.4 Å.", "Only the nearest neighbours are listed, so longer bonds may be left out.", "The remaining notes are on the crystal's structure and ground state.", "The gap in r²SCAN+rVV10 is typically 20 to 30% too narrow, by our tests."], "values": {"host_band_gap_eV": 2.3, "stable_charges": [1, -1], "transition_levels": [{"charges": "+1/-1", "above_valence_band_eV": 1.59, "below_conduction_band_eV": 0.7}]}, "structure": {"cell": {"a": 7.509, "c": 6.402}, "sites": [["Ga", "4d", 0, 0.5, 0.25], ["Te", "2a", 0, 0, 0], ["Se", "8h", 0.1769, 0.3329, 0]], "relaxed_in": "r²SCAN+rVV10", "starting_structure": "a calculated one, made by putting other elements into a structure from the Materials Project or the Crystallography Open Database and relaxing it with the learned potential PET-OMat"}, "ground_state": {"method": "r²SCAN+rVV10", "program": "our DFT code", "energy_above_hull_meV_per_atom": 0, "magnetic_order": "none"}, "notes_on_the_results": {"notes": ["As the Fermi level rises through the gap, the defect's charge goes from +1 to −1. (+1/−1) lies 1.59 eV above the valence-band top and 0.70 eV below the conduction-band bottom. It takes more than one electron at once (negative U), and there the charge 0 lies 0.21 eV higher.", "Counting from the valence-band top, the study from r²SCAN+rVV10's energies, in HSE06's gap of 2.2 eV, has (+1/0) at 1.47 eV; (0/−1) at 1.50 eV. That puts (+1/0) 0.73 eV and (0/−1) 0.70 eV below HSE06's conduction-band bottom. That study's energy at a charge of 0 isn't plain r²SCAN's, whose self-interaction tends to spread a carrier. The trapped electron's energy is taken from its orbital, as calculated in the same structure without that carrier.", "At a charge of +1, it has 2 Ga at 2.55 Å, where Se had 2 Ga at 2.43 Å and 1 Te at 2.83 Å (of which 1 Te is now 3.22 Å away). At a charge of −1, it has 2 Ga at 2.71 to 2.74 Å and 1 Te at 3.13 Å, where Se had 2 Ga at 2.43 Å and 1 Te at 2.83 Å, and lies 1.0 Å off the site, and one Te atom has moved 1.2 Å off its site.", "With self-interaction taken out, the study in r²SCAN traps an electron 0.73 eV from the conduction-band bottom, at a charge of 0. Methods can differ by half an eV or more on such a carrier, even on one structure.", "At a charge of −1 the extra electrons spread widely from each of the search's usual starting structures that settled in PBEsol, whose conduction band lies too low. So four distorted starting structures were relaxed again at a k-point where that band lies 0.31 eV higher. The lowest structure that kept those electrons localised was relaxed in r²SCAN+rVV10 at the usual k-point, and kept them there too."]}, "run_times": {"this_property": ["Our DFT code, r²SCAN DFPT permittivity and Born charges with their ground state (7 atoms, 96 k-points, further k-points of its own for the field's response): 13 s on 16 vCPUs (AMD EPYC).", "Our DFT code, RPA@r²SCAN dielectric matrix at one q-point with its ground state (7 atoms, 3 k-points, 753 empty bands, 150 eV screening cutoff): 17 s on 16 vCPUs (Intel Xeon).", "Our DFT code, DD-RSH-CAM single point (7 atoms, 45 k-points): 4.8 min on 16 vCPUs (Intel Xeon).", "Our DFT code, DD-RSH-CAM's screened stand-in single point with band energies (7 atoms, 45 k-points, bands at 8 k-points): 5.2 min on 16 vCPUs (Intel Xeon).", "Our DFT code, r²SCAN single point, 2 runs (7 atoms): 6 s (45 k-points) and 11 s (6×6×6 k-mesh) on 4 vCPUs (AMD EPYC).", "Our DFT code, r²SCAN single point with band energies, 3 runs (7 atoms, 45 k-points): from 6 s to 9 s (both of those: bands at 45 k-points) on 4 vCPUs (AMD EPYC), summing to 24 s.", "Our DFT code, HSE06 single point with band energies (7 atoms, 45 k-points, bands at 8 k-points): 3.1 min on 16 vCPUs (Intel Xeon).", "Our DFT code, r²SCAN single point with band energies (7 atoms, 108 k-points, bands at 4 k-points): 7 s on 4 vCPUs (Intel Xeon).", "Our DFT code, r²SCAN DFPT Γ-point phonons, permittivity and Born charges with their ground state (7 atoms, 96 k-points, further k-points of its own for the field's response): 39 s on 16 vCPUs (Intel Xeon).", "pydefect, finite-size charge corrections, 24 runs: 2 to 4 s each on 4 vCPUs (AMD EPYC), summing to 66 s.", "Its runs, timed or not, include those on the perfect crystal, and the semilocal search for the defect's structures."]}}